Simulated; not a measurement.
{"formula": "Tl2P2S6", "space_group": "Immm", "property": "band gap under pressure", "method": {"name": "r²SCAN, from cells of slightly less and more volume with the shape and atoms relaxed, at 0 K", "program": "dft", "known_error": "In our tests of r²SCAN on nine mostly stiff crystals without moments, the gap's dE/d ln V was on average 1.0 eV from the measured one and its dE/dP 7 meV per GPa, though a soft crystal's error per GPa can be many times that."}, "notes": ["The slopes leave out spin–orbit coupling, which can change them.", "The remaining notes are on the crystal's structure and ground state.", "The gap in r²SCAN is typically 20 to 30% too narrow, by our tests."], "caution": "Some of these results are doubtful; see the notes after them.", "structure": {"cell": {"a": 6.982, "b": 8.075, "c": 9.08}, "sites": [["Tl", "4g", 0, 0.2592, 0], ["P", "4i", 0, 0, 0.3374], ["S", "4h", 0, 0.1927, 0.5], ["S", "8m", 0.2406, 0, 0.2227]], "relaxed_in": "r²SCAN", "starting_structure": "a measured one from the Crystallography Open Database"}, "values": {"gap_slope_with_pressure_meV_per_GPa": -63.8, "gap_slope_with_log_volume_eV": 0.96, "least_direct_gap_slope_with_log_volume_eV": 0.92, "hydrostatic_bulk_modulus_GPa": 15.1}, "ground_state": {"method": "r²SCAN", "program": "dft", "energy_above_hull_meV_per_atom": 0, "band_gap_eV": 2.02, "band_gap_with_spin_orbit_eV": 2.02, "magnetic_order": "none"}, "notes_on_the_results": {"notes": ["With 2% less and more volume (steps of 0.02 in ln V), and the shape and atoms relaxed, the pressure changes by +0.32 and −0.28 GPa, which is a bulk modulus of 15.1 GPa. Each 1% of volume changes a by 0.31%, b by 0.54% and c by 0.15%.", "The r²SCAN gap changes by −20 meV when squeezed and by +19 meV when stretched, so dE/d ln V is 0.96 eV and dE/dP is −63.8 meV per GPa.", "The least direct gap changes by −19 meV when squeezed and by +18 meV when stretched, so its dE/d ln V is 0.92 eV and its dE/dP is −60.8 meV per GPa.", "A slope of under 1 eV in the volume is within the method's error, so even its sign is unsure."]}, "run_times": {"this_property": ["r²SCAN relaxation in a fixed cell, 8 runs (10 atoms, 144 k-points): from 6 s (1 step) to 13 s (6 steps) on 16 vCPUs (AMD EPYC), summing to 73 s.", "r²SCAN single point with band energies, 3 runs (10 atoms, 45 k-points): from 8 s (bands at 20 k-points) to 10 s (bands at 39 k-points) on 4 vCPUs (AMD EPYC), summing to 27 s.", "Together these used 21 vCPU-minutes."]}}